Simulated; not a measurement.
{"formula": "Ag3PtI2Cl6", "space_group": "C2/m", "property": "relaxed structure and formation energy", "method": {"name": "r²SCAN+rVV10", "program": "dft", "known_error": "On compounds with a large volume per atom in our tests, it missed measured formation enthalpies by 0.06 eV per atom and volumes by 1.7% on average. Its competing phases and elements may have used any of our builds. Put on one zero, their energies agreed within 0.13 meV per atom in nine of ten, but about one magnetic run in fifty ended in another state."}, "notes": ["A learned potential took the relaxation's first steps, and DFT finished it. No distortion of lower symmetry was looked for, except any that an order of spins or orbitals brings, so the crystal may be unstable against one.", "The values with spin–orbit coupling rest on a further run, with no atom moved. All the others leave it out.", "The hull is built from a list of measured and predicted phases of these elements, in the same method. Most of those were relaxed by a learned potential and then loosely by DFT, which in a few left the potential's cell as it was.", "In our tests the cohesive energies of 22 transition metals missed by 0.4 eV per atom on average, and a compound carries its elements' errors in proportion.", "The states at the Fermi level are averaged over about 0.1 eV.", "A label such as Ag1 counts that element's sites, in the structure's order.", "The formation energy is relative to fcc Ag, fcc Pt, solid I₂ and Cl₂ molecules.", "Our list of phases has no other structure of this formula, so none was compared.", "This is the lowest state found from seven collinear starts."], "caution": "Some of these results are doubtful; see the notes after them.", "values": {"formation_energy_eV_per_atom": -0.549, "energy_above_hull_meV_per_atom": 42, "cohesive_energy_eV_per_atom": 2.75, "band_gap_eV": 0.0, "states_at_fermi_level_per_eV_per_atom": 0.57, "unenhanced_sommerfeld_coefficient_mJ_per_K2_per_mol_of_atoms": 1.34, "density_g_per_cm3": 5.46, "volume_Å3_per_atom": 24.95, "magnetic_order": "none", "formation_energy_with_spin_orbit_eV_per_atom": -0.552, "band_gap_with_spin_orbit_eV": 0.0, "states_at_fermi_level_with_spin_orbit_per_eV_per_atom": 0.55, "dimensions_of_bonding": 3, "is_polar": false, "nearest_neighbours_Å": {"Pt–Cl": 2.33, "Ag–I": 2.77, "Ag–Cl": 2.78}, "neighbours": {"Ag1": "2 I at 2.77 Å and 4 Cl at 2.79 Å [AgI₂Cl₄ octahedron, angles 82 to 98°]", "Ag2": "4 Cl (2 at 2.78 and 2 at 2.82 Å) and 2 I at 2.81 Å [AgCl₄I₂ octahedron, angles 72 to 108°]", "Pt": "6 Cl (2 at 2.33 and 4 at 2.35 Å) [PtCl₆ octahedron]", "I": "3 Ag (1 at 2.77 and 2 at 2.81 Å)", "Cl1": "1 Pt at 2.33 Å and 2 Ag at 2.82 Å", "Cl2": "1 Pt at 2.35 Å and 2 Ag at 2.78 and 2.79 Å"}, "shortest_distances_of_other_pairs_Å": {"Ag–Ag": 3.69, "Ag–Pt": 3.94}, "lowest_mixture_of_other_formulas": [{"formula": "Ag2PtCl6", "space_group": "R-3", "share_of_atoms": 0.562, "formation_energy_eV_per_atom": -0.721, "structure_is_by_analogy": true}, {"formula": "AgCl", "space_group": "Fm-3m", "share_of_atoms": 0.25, "formation_energy_eV_per_atom": -0.673, "structure_is_from": "the Materials Project"}, {"formula": "PtI4", "space_group": "Pbca", "share_of_atoms": 0.104, "formation_energy_eV_per_atom": -0.167, "structure_is_from": "the Materials Project"}, {"formula": "I2", "share_of_atoms": 0.083}], "energy_above_that_mixture_meV_per_atom": 42}, "structure": {"cell": {"a": 13.916, "b": 7.383, "c": 5.829, "beta": 90.33}, "sites": [["Ag", "2a", 0, 0, 0], ["Ag", "4f", 0.25, 0.25, 0.5], ["Pt", "2d", 0, 0.5, 0.5], ["I", "4i", 0.1863, 0, 0.1685], ["Cl", "4i", 0.3663, 0, 0.739], ["Cl", "8j", 0.0737, 0.2727, 0.7208]], "relaxed_in": "r²SCAN+rVV10", "before_relaxation": {"source": "a calculated one from the Alexandria database", "space_group": "C2/m", "cell": {"a": 14.02, "b": 7.678, "c": 6.034, "beta": 92.13}, "sites": [["Ag", "2a", 0, 0, 0], ["Ag", "4f", 0.25, 0.25, 0.5], ["Pt", "2d", 0, 0.5, 0.5], ["I", "4i", 0.184, 0, 0.1809], ["Cl", "4i", 0.367, 0, 0.7257], ["Cl", "8j", 0.0749, 0.2793, 0.7178]]}}, "notes_on_the_results": {"notes": ["Through its 2 I and 4 Cl, Ag1 shares corners with 8 Ag (Ag–I/Cl–Ag 122 to 124°) and 4 Pt. Through its 2 I and 4 Cl, Ag2 shares edges with 2 Ag and 2 Pt, and corners with 4 Ag (Ag–I/Cl–Ag 122 to 124°). Through its 6 Cl, Pt shares edges with 4 Ag, and corners with 4 Ag.", "Its Fermi level lies about 0.3 eV below a gap of about 0.8 eV, with 1 hole between them for every 12 atoms.", "In our runs, under 1% of the halogen-rich crystals that began from a measured structure were metals without moments. So the real crystal may distort, split its valences or take moments, and have a gap, though HSE06 seldom opened one in such a metal's own structure."]}, "run_times": {"relaxation_and_ground_state": ["The learned potential PET-MAD, first guess at the structure, which DFT may not use (12 atoms): 10 s on 4 vCPUs (AMD EPYC).", "r²SCAN+rVV10 single point, 4 runs (12 atoms): from 22 s (90 k-points, light settings) to 30 s (30 k-points, spin-polarised) on 4 vCPUs (Intel Xeon), summing to 1.7 min.", "r²SCAN+rVV10 single point, 19 runs: from 11 s (12 atoms, 90 k-points, spin-polarised, light settings) to 80 s (24 atoms, 64 k-points, spin-polarised, light settings) on 16 vCPUs (Intel Xeon), summing to 9.9 min.", "r²SCAN+rVV10 relaxation (12 atoms, 120 k-points, 6 steps): 16 s on 16 vCPUs (AMD EPYC).", "r²SCAN+rVV10 single point with band energies (12 atoms, 160 k-points, bands at 229 k-points): 33 s on 16 vCPUs (Intel Xeon).", "r²SCAN+rVV10 single point with density of states (12 atoms, 75 k-points, 600-point k-mesh for the density of states): 17 s on 16 vCPUs (Intel Xeon).", "r²SCAN+rVV10+SOC single point with density of states (12 atoms, 75 k-points, 600-point k-mesh for the density of states): 74 s on 16 vCPUs (Intel Xeon).", "Together these used 3.4 vCPU-hours."]}}